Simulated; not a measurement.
{"formula": "ZnTiN2", "space_group": "I-42d", "property": "second-order optical susceptibility", "method": {"name": "r²SCAN perturbation theory to third order, for the electrons at low frequency with the ions held", "program": "The DFT code, with our own scripts for the figures over directions", "known_error": "In our tests on 17 crystals with gaps over 1.5 eV in r²SCAN, a main entry was typically 15% from the one measured with infrared light and at worst 3 times it, in NaNO₂, and small entries were far rougher."}, "notes": ["The response has local fields but no excitons, and keeps r²SCAN's own gap, which is about 2.0 eV on its k-mesh, though a mesh can miss the band edges.", "d is half of χ⁽²⁾, in Voigt's notation with x, y and z along a, b and c. Symmetry, and Kleinman's at low frequency, gives the entries that aren't listed, and all change sign in the inverted crystal.", "A powder's d is Kurtz and Perry's root mean square over orientations, which ignores phase matching. The largest d is a size, without its sign.", "A direction in square brackets is a lattice vector's.", "The remaining notes are on the crystal's structure and ground state.", "The gap in r²SCAN is typically 20 to 30% too narrow, by our tests."], "structure": {"cell": {"a": 4.576, "c": 9.133}, "sites": [["Zn", "4a", 0, 0, 0], ["Ti", "4b", 0, 0, 0.5], ["N", "8d", 0.2726, 0.25, 0.125]], "relaxed_in": "r²SCAN", "starting_structure": "a calculated one from the Alexandria database"}, "values": {"powder_d_pm_per_V": 39.2, "largest_d_with_pump_and_harmonic_polarised_alike_pm_per_V": 53.5, "light_polarised_for_that_d": "along [221]", "d_pm_per_V": {"d14": 46.4}, "refractive_indices_for_light_polarised": {"across c": 2.689, "along c": 2.784}, "miller_ratio_pm_per_V": 0.149}, "ground_state": {"method": "r²SCAN", "program": "dft", "energy_above_hull_meV_per_atom": 11, "magnetic_order": "none"}, "notes_on_the_results": {"notes": ["Miller's ratio is the powder's d over the cube of the mean linear susceptibility. The run bounds its own numerical error at 0.18 pm/V in an entry of d.", "The remaining notes are on the crystal's structure and ground state.", "The crystal lies 11 meV per atom above another structure of this formula, one from the Materials Project in space group Pna2_1."]}, "run_times": {"this_property": ["r²SCAN DFPT Raman tensors and χ⁽²⁾ with their ground state (8 atoms, 5×5×5 k-mesh, 5×5×5 k-mesh for the density and further k-points of its own for the field's response): 16 s on 16 vCPUs (AMD EPYC)."]}}